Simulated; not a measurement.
{"formula": "LaCO", "space_group": "C2/m", "property": "a calculation that gave no result", "of": {"calculation": "a search for hops in a learned potential", "settings": {"ion": "O", "by": "interstitial"}}, "method": {"name": "a search for hops in a learned potential, for the crystal as relaxed in r²SCAN", "program": "UPET 0.3.1, and the DFT code"}, "notes": ["The remaining notes are on the crystal's structure and ground state.", "The gap in r²SCAN is typically 20 to 30% too narrow, by our tests."], "structure": {"cell": {"a": 7.087, "b": 4.003, "c": 7.351, "beta": 95.47}, "sites": [["La", "4i", 0.184, 0, 0.2077], ["C", "4i", 0.4594, 0, 0.5718], ["O", "4i", 0.1524, 0, 0.8794]], "relaxed_in": "r²SCAN", "starting_structure": "a calculated one from the Materials Project"}, "ground_state": {"method": "r²SCAN", "program": "dft", "energy_above_hull_meV_per_atom": 34, "magnetic_order": "none"}, "notes_on_the_results": {"notes": ["No barrier is given for interstitial O, since the search in the learned potential failed to reach the saddle of a hop that may decide the barrier, and a second search, in PET-OMat, gave no sound path either. So DFT had no sound path to calculate. The search ran in the learned potential PET-MAD, in a supercell of 48 atoms that repeats every 9.7 Å, with the crystal's lattice held. The interstitial and its saddles were then relaxed again in a cell of 288 atoms (18.4 Å), whose energies are given. The potential has no notion of charge. The interstitial can rest in several forms. Form A is at (0.33, 0.00, 0.58), with 1 C at 1.25 Å. Form B, which is 0.03 eV lower, is at (0.56, 0.00, 0.33), with 1 C at 1.25 Å. Form C, which is 0.47 eV higher, is at (0.07, 0.13, 0.52), with 1 C at 1.24 Å (1 atom of C has moved 1.1 Å). Energies are counted from the interstitial's lowest form. The interstitial's lowest hops are one from form B to form A, of 1.00 Å in the ac plane, with its saddle at 0.05 eV; one from form B to form A, in which 2 atoms move together, by 4.44 and 2.85 Å, at 1.83 eV (2.31 in the smaller cell); one from form B to form B, in which 2 atoms move together, by 2.86 and 2.85 Å, at 1.85 eV (2.33 in the smaller cell); one from form B to form B, in which 2 atoms move together, by 4.17 and 2.85 Å, at 1.94 eV (2.40 in the smaller cell); one from form B to form C, of 2.14 Å, at 2.73 eV. Of 40 candidate hops, 13 were followed to a saddle. The search dropped 2 of the 40 beforehand, for lying over about 5 eV halfway or for sliding to another resting place. As the potential relaxes them, without DFT, the hops that it followed to a saddle cross the crystal along b at 1.83 eV, which fails a check and may be far off. That figure doesn't count as a value. Halfway along, and roughly relaxed by the potential in the smaller cell, 2 hops whose saddles weren't reached lie at 0.22 eV (though its saddle is probably over 0.53) and 1.01 eV. The search broke down there, so that is no result. Their bands had their highest images at 5.74 eV and 6.41 eV when given up, which is no result either. The search was then repeated with PET-OMat as the potential. As the potential relaxes them, without DFT, the hops that it followed to a saddle cross the crystal along b at 2.15 eV, which fails a check and may be far off. That figure doesn't count as a value. Halfway along, and roughly relaxed by the potential in the smaller cell, one hop whose saddle wasn't reached lies at 0.76 eV. The search broke down there, so that is no result. Its band had its highest image at 3.63 eV when given up, which is no result either. Every barrier, place, length and energy here, but the perfect crystal's, comes from structures that the learned potential relaxed and DFT didn't. Fixed settings of the search for hops, unless a run says otherwise: BFGS relaxes the defect's forms to 0.015 eV/Å or for 150 steps, whichever comes first. Each hop is first relaxed halfway along, in up to 5 of the roomiest ways past the atoms in between. Only hops that may bear on a barrier, and a few more, get a band, by one of those ways. Another way gets one only if its middle lies below that band's top, so a lower way can be missed. A band starts with 5 to 9 images between its ends, and has springs of 1 eV/Å² and the improved tangent. FIRE moves it to 0.3 eV/Å or for 25 steps, and then, with its top image climbing and looser limits for the others, to 0.04 eV/Å or for 80 steps. A band that passes a resting place is split there. A top image that hasn't settled is then moved on its own, by BFGS. A hop is given up if its ends relax to other places, if over 0.12 eV/Å is left on its top image, or if an atom jumps over 2.2 Å between images. In a larger cell BFGS relaxes each form and saddle to 0.01 eV/Å or for 110 steps, with a saddle kept from moving along its unstable mode, or along its band if none is found. It counts as lost there if its fastest atom's distance to one of its 4 nearest neighbours changes by over 0.3 Å. Any band still running 120 minutes into the search is stopped, and so is any relaxation at 180 minutes. Fixed settings of the denser bands in PET-MAD: up to 12 hops that still have no saddle, and may decide the easiest path or the barrier that was asked for, get such bands from two starts, and keep the lower. Those have 7 to 35 images between their ends, whatever number the run has set, and springs of 5 eV/Å². FIRE moves them whole for up to 250 steps, and only then do their top images climb, by BFGS. They are given up 220 minutes into the search, and in this potential the search's other two limits on time are 180 minutes longer than usual. Within one search, any second potential only recalculates the energies, with no atom moved, and its figures aren't given here."]}, "run_times": {"this_calculation": ["The learned potential PET-MAD, relaxations and nudged elastic bands for an interstitial's hops, then single points of the smaller cell in PET-OMat (49 atoms, at least 13 paths, minima and saddles relaxed again with 289 atoms): 4.3 h on 16 vCPUs (AMD EPYC).", "The learned potential PET-OMat, relaxations and nudged elastic bands for an interstitial's hops, then single points of the smaller cell in PET-MAD (49 atoms, at least 18 paths, minima and saddles relaxed again with 289 atoms): 4.3 h on 16 vCPUs (AMD EPYC).", "Together these used 137 vCPU-hours."]}}